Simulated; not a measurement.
{"formula": "ErPt2Si2", "space_group": "P4/nmm", "property": "surface energy and work function", "of": {"face": "(0 0 1)", "terminations": ["Pt, with 2 Si at 1.24 Å beneath it as cut", "Er, with Si at 1.15 Å beneath it as cut"]}, "method": {"name": "r²SCAN on a slab", "program": "our DFT code", "known_error": "In our r²SCAN tests, work functions were 0.2 eV too low on average and up to 0.7 (37 faces of 16 crystals), and five elements' mean surface energies within 21% of measurement; compounds' are untested."}, "notes": ["The surface stress is rough: in our test on one face of a metal, it went from 0.8 to 1.9 N/m with the mesh and the thickness.", "The cut breaks 23.4 Er–Pt (3.17 Å), 23.4 Er–Si (3.21 Å) and 5.8 Pt–Si (2.36 Å) bonds per nm², for the two new faces together.", "The slab's two sides differ, so its energy and stress are their means, and any pair of numbers is in the order of the terminations.", "The slab is bare and stoichiometric. A learned potential (PET-OMat) chose its cut and starting positions, from which r²SCAN relaxed it, with its middle held. A reconstruction may have been missed, and no other thickness was tried.", "The values leave out spin–orbit coupling.", "The remaining notes are on the crystal's structure and ground state.", "Er is calculated as trivalent, with its 4f electrons held in the core, so their moment and levels are left out. Its PAW file is pslibrary's, regenerated with an added f projector that was set by agreement with VASP.", "The ground state's values with spin–orbit coupling are our DFT code's without it, plus the changes that VASP finds in r²SCAN, since our DFT code can't add it with our PAW files that hold 4f electrons in the core."], "structure": {"origin_choice": 2, "cell": {"a": 4.136, "c": 9.886}, "sites": [["Er", "2c", 0.25, 0.25, 0.2516], ["Pt", "2a", 0.75, 0.25, 0], ["Pt", "2c", 0.25, 0.25, 0.6258], ["Si", "2b", 0.75, 0.25, 0.5], ["Si", "2c", 0.25, 0.25, 0.865]], "relaxed_in": "r²SCAN", "starting_structure": "a calculated one from the Materials Project", "slab": {"atoms": 20, "thickness_A": 19.8, "surface_cell": {"a": 4.14, "b": 4.14, "gamma": 90.0}}}, "values": {"mean_surface_energy_J_per_m2": 1.92, "work_function_eV": [4.85, 2.59], "mean_tensile_surface_stress_averaged_over_directions_N_per_m": 1.2, "outer_atoms_move_out_from_slab_middle_A": [{"Pt": -0.05}, {"Er": -0.37}]}, "ground_state": {"method": "r²SCAN", "program": "our DFT code", "energy_above_hull_meV_per_atom": 0, "magnetic_order_without_4f_moments": "none"}, "notes_on_the_results": {"notes": ["Another cut of this face gives 1.78 J/m², as the mean of its two sides."]}, "run_times": {"this_property": ["The learned potential PET-OMat, first guess at the structure, which DFT may not use (10 atoms): 14 s on 4 vCPUs (Intel Xeon).", "The learned potential PET-OMat, screening and relaxations of candidate slabs, 3 runs (at most 112 atoms): from 46 s (1 face) to 3.6 min (13 faces) on 16 vCPUs (AMD EPYC), summing to 5.2 min.", "Our DFT code, r²SCAN relaxation in a fixed cell, 4 runs (cell with vacuum): from 21 s (20 atoms, 81 k-points, 5 steps) to 97 s (50 atoms, 28 k-points, 8 steps) on 16 vCPUs (AMD EPYC), summing to 3.2 min.", "Our DFT code, r²SCAN single point, 7 runs: from 12 s (10 atoms, 1,372 k-points) to 70 s (50 atoms, 50 k-points, cell with vacuum) on 16 vCPUs (AMD EPYC), summing to 3.9 min.", "Together these used 3.3 vCPU-hours.", "These runs were for 4 cuts of its faces together."]}}